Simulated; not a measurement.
{"formula": "MnRhGeO6", "space_group": "P4_2nm", "property": "refractive index and optical absorption", "method": {"name": "r²SCAN+U by independent particles, moved to HSE06's gap, without excitons, local fields, phonons or spin–orbit coupling", "program": "dft", "known_error": "We have no test on magnets, and in our tests on 54 other crystals with direct gaps over 1.2 eV, it missed the refractive index measured below the gap by 3% on average."}, "notes": ["The onsets share the error of HSE06's gap. In our tests on 44 magnetic insulators of 3d metals, HSE06 missed the measured gap, mostly an edge of absorption, by 0.7 eV on average, and was usually too wide.", "The remaining notes are on the crystal's structure and ground state.", "r²SCAN+U can choose the wrong magnetic order, or give one to a crystal that really has none."], "caution": "Some of these results are doubtful; see the notes after them.", "values": {"refractive_index_at_long_wavelengths": 3.01, "electronic_permittivity": 9.06, "refractive_index_at_589_nm": 2.12, "refractive_index_at_589_nm_by_polarisation": {"across c": 2.35, "along c": 1.59}, "birefringence_at_long_wavelengths": 0.236, "birefringence_at_589_nm": 0.759, "abbe_number": null, "onset_of_direct_absorption_at_1_per_μm_eV": 1.5, "onset_above_band_gap_eV": 0.03, "onset_of_direct_absorption_at_10_per_μm_eV": 1.51, "direct_absorption_at_589_nm_per_μm": 12, "efficiency_of_an_ideal_solar_cell_0.5_μm_thick_by_direct_absorption_percent": 31.1}, "structure": {"cell": {"a": 4.432, "c": 8.874}, "sites": [["Mn", "2a", 0, 0, 0], ["Rh", "2a", 0, 0, 0.3325], ["Ge", "2a", 0, 0, 0.6649], ["O", "4c", 0.1894, 0.1894, 0.8312], ["O", "4c", 0.1971, 0.1971, 0.5055], ["O", "4c", 0.199, 0.199, 0.1593]], "relaxed_in": "r²SCAN+U (U = 1.7 eV on Mn)", "starting_structure": "a calculated one from the Alexandria database"}, "ground_state": {"method": "r²SCAN+U", "program": "dft", "energy_above_hull_meV_per_atom": 37, "magnetic_order": "ferrimagnetic"}, "notes_on_the_results": {"notes": ["Every transition is moved up by 1.32 eV, which makes the least direct gap 1.50 eV, as in HSE06. The band gap in HSE06 is 1.47 eV, and without phonons nothing is absorbed between the two.", "The transition across r²SCAN+U's least direct gap, at Γ, is weak: its Kane energy 2|p|²/m is 0.11 eV, as a mean over polarisations (0.17 across c and 0.00 along c). That is summed over the 2 transitions within about 0.03 eV of the lowest. The first transition at that point whose mean Kane energy is 1 eV or more lies 2.15 eV higher. But absorption is strong just above that gap, so the transition across the least direct gap doesn't describe the edge.", "The polarisations' onsets lie close together: their spread, from where one reaches 1 per μm to where all do, is 0.04 eV.", "Up to 9 eV, the mean ε₂, smoothed by 0.1 eV, has 5 peaks, of which the lowest in energy and the most prominent are 11 at 1.7 eV, 6.0 at 3.6 eV, 5.9 at 4.3 eV and 8.3 at 6.1 eV.", "Light of 589 nm lies above the direct gap, so the index there is the real part of a complex one, which we haven't tested and which can change fast with the wavelength. The mean index rises by 0.5405 from 656 to 486 nm, for an Abbe number of 2.1, which doesn't count, since the crystal absorbs at or near those wavelengths.", "Sunlight (AM1.5G) offers 30.2 mA/cm² above the band gap of 1.47 eV, of which a film 500 nm thick on a mirror, with no reflection at its front, absorbs 28.9. With only the radiative loss of a perfect absorber with that gap, a film's efficiency would be 31.1%. That is as uncertain as the absorption near the edge.", "The shift exceeds the gap that it corrects, so the strength of the absorption near the edge is uncertain. Where that absorption is strong, the index is uncertain too, even at long wavelengths. In a magnet one shift for all transitions is crude, and those within an ion's own shell, which colour many such crystals, are missing.", "HSE06 can hold up moments and open a false gap in a compound of a 4d or 5d metal that is really a metal, as many ruthenates and molybdates are.", "The remaining notes are on the crystal's structure and ground state.", "The crystal has moments on Rh, which has no U, and in our tests on such compounds so narrow a gap in r²SCAN+U was typically a seventh of HSE06's.", "The ground state leaves out spin–orbit coupling, which is strong on Rh, and can change or remove the moments, and with them the order and any gap."]}, "run_times": {"this_property": ["HSE06 single point with band energies (18 atoms, 75 k-points, bands at 8 k-points, spin-polarised): 60 s on 16 vCPUs (AMD EPYC).", "r²SCAN+U single point with independent-particle optics (18 atoms, 288 k-points, 144-point k-mesh for the optics, 148 bands, k·p interpolation between the k-points, spin-polarised): 60 s on 16 vCPUs (AMD EPYC).", "r²SCAN+U single point with independent-particle optics (18 atoms, 288 k-points, 1 k-point for the optics, 41 empty bands, spin-polarised): 51 s on 16 vCPUs (AMD EPYC).", "Together these used 46 vCPU-minutes."]}}